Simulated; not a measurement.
{"formula": "PuOI", "space_group": "P4/nmm", "property": "altermagnetism and spin splitting", "method": {"name": "r²SCAN+rVV10", "program": "dft", "known_error": "Its classing of a given order agreed with a second analysis for all 137 antiferromagnets in our tests, so it is as sure as the calculated order and structure."}, "notes": ["These values belong to the calculated collinear order, which may well not be the real one, and another order would have others.", "The values leave out spin–orbit coupling.", "The remaining notes are on the crystal's structure and ground state.", "A partly filled 5f shell has several states in r²SCAN, and a calculation can end in one that is up to 0.1 eV per atom above the lowest, with another gap and another ranking of the magnetic orders.", "The moments on plutonium are the spins alone, without the orbital moment, which opposes the spin and is usually as large or larger. The real moments on plutonium, and their order, may be quite different, or they may vanish. With five 5f electrons plutonium's real moment is about 1 μB at most, and with six it is zero, so a larger spin here doesn't mean a larger real moment.", "r²SCAN puts the filled 5f levels of plutonium too high and the empty ones too low, so the real gap may be much wider than r²SCAN's, as it was by 1.5 to 2 eV in our tests of three dioxides.", "r²SCAN+rVV10 can choose the wrong magnetic order, or give one to a crystal that really has none."], "caution": "The crystal's structure or ground state is in some doubt; see the notes after the results.", "values": {"is_altermagnet": false, "largest_spin_moment_within_a_sphere_μB": 4.37}, "structure": {"origin_choice": 2, "cell": {"a": 4.023, "c": 9.187}, "sites": [["Pu", "2c", 0.25, 0.25, 0.129], ["O", "2a", 0.75, 0.25, 0], ["I", "2c", 0.25, 0.25, 0.6699]], "relaxed_in": "r²SCAN+rVV10", "starting_structure": "a measured one from the Crystallography Open Database"}, "ground_state": {"method": "r²SCAN+rVV10", "program": "dft", "energy_above_hull_meV_per_atom": 0, "magnetic_order": "antiferromagnetic"}, "notes_on_the_results": {"notes": ["In the calculated order, spins are opposed in 1/4 of the Pu–Pu pairs at 3.70 Å and in half at 4.02 Å. The real crystal's pattern can be another.", "It isn't an altermagnet, since a translation takes one spin's atoms to the other's, which makes the two spins' bands the same at every k-point. None of the orders that were searched is one.", "The remaining notes are on the crystal's structure and ground state.", "In its magnetic order, a distortion shifts atoms by up to 0.01 Å, which is averaged out in the structure that is given.", "The ground state's band edges weren't searched for again with spin–orbit coupling, so its gap with that may be too wide."]}}